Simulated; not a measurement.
{"formula": "NiRhSn4", "space_group": "I4/mcm", "property": "electric field gradients and quadrupole couplings", "method": {"name": "r²SCAN", "program": "our DFT code", "known_error": "In our tests on 74 crystals, 83 quadrupole couplings of various elements lay typically 10% from the measured ones, and within 25% four times in five, though small ones can be far off."}, "notes": ["The gradients are for atoms at rest. Vzz is the tensor's principal value of largest size. A coupling is the size of eQVzz/h, for the isotope's tabulated quadrupole moment Q (Stone, IAEA, INDC(NDS)-0833, 2021).", "Spin–orbit coupling is left out, which can move the gradients at and beside Sn. In our tests it moved some heavy elements' by next to nothing, and Bi's in Bi₂Se₃ by over half.", "The gradient at Ni is less sure than the known error says. In our repeats of gradients over 0.3 × 10²¹ V/m² that passed our other checks, our DFT code's and VASP's sizes differed by over a quarter at 17 of 48 sites of Ni and 12 of 44 of Ir, against 4% of all others."], "caution": "Some of these results are doubtful; see the notes after them.", "values": {"sites": {"Ni": {"Vzz_1e21_V_per_m2": -2.19, "asymmetry": 0.0, "Vzz_axis": "along c (towards a neighbouring Rh)", "isotope": "61Ni", "quadrupole_coupling_size_MHz": 8.56, "highest_NQR_line_MHz": 4.28}, "Rh": {"Vzz_1e21_V_per_m2": -0.72, "asymmetry": 0.0}, "Sn": {"Vzz_1e21_V_per_m2": -6.62, "asymmetry": 0.59}}}, "structure": {"cell": {"a": 6.414, "c": 11.41}, "sites": [["Ni", "4c", 0, 0, 0], ["Rh", "4a", 0, 0, 0.25], ["Sn", "16l", 0.1628, 0.6628, 0.1288]], "relaxed_in": "r²SCAN", "starting_structure": "a calculated one from the Alexandria database"}, "ground_state": {"method": "r²SCAN", "program": "our DFT code", "energy_above_hull_meV_per_atom": 109, "magnetic_order": "none"}, "notes_on_the_results": {"notes": ["By Löwdin's projections, Ni's d orbitals hold 8.97 electrons, and dxy + dx²−y² − (dxz + dyz)/2 − dz² is 0.00, with z along the axis of Vzz. These counts move charge from anions to cations, so they compare only between sites with like neighbours, and to about 0.03 electron. A positive imbalance makes Vzz more positive, but uneven p orbitals, which aren't counted, often outweigh it.", "At Rh and Sn, a coarser mesh of k-points may change the gradient by up to a quarter, or by 0.04 × 10²¹ V/m² where it is small.", "The remaining notes are on the crystal's structure and ground state.", "The crystal lies 109 meV per atom above another structure of this formula, one from Alexandria in space group P4/mmm."]}, "run_times": {"this_property": ["Our DFT code, r²SCAN single point with electric field gradients (12 atoms, 800 k-points): 24 s on 16 vCPUs (Intel Xeon).", "Our DFT code, r²SCAN single point with electric field gradients (12 atoms, 432 k-points): 71 s on 4 vCPUs (Intel Xeon).", "Our DFT code, r²SCAN single point (12 atoms, 432 k-points): 2.2 min on 4 vCPUs (Intel Xeon).", "Together these used 20 vCPU-minutes."]}}